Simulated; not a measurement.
{"formula": "SrPbGeO4", "space_group": "P2_12_12_1", "property": "refractive index and optical absorption", "method": {"name": "r²SCAN by independent particles, moved to HSE06's gap, without excitons, local fields, phonons or spin–orbit coupling", "program": "dft", "known_error": "In our tests on 54 crystals with direct gaps over 1.2 eV, it missed the refractive index measured below the gap by 3% on average, while Abbe numbers were about a quarter too high, and absorption near the edge was often only half the measured."}, "notes": ["The onsets share the error of HSE06's gap. In our tests on 56 compounds of Tl, Pb or Bi, HSE06 without spin–orbit coupling missed the measured gap by 0.5 eV on average, and was usually too wide.", "Coordinates of k are in the reciprocal axes of the conventional cell.", "The remaining notes are on the crystal's structure and ground state.", "The gap in r²SCAN is typically 20 to 30% too narrow, by our tests.", "With spin–orbit coupling a gap in r²SCAN is usually too narrow, so it needn't be nearer the real one than the gap without."], "caution": "Some of these results are doubtful; see the notes after them.", "structure": {"cell": {"a": 6.008, "b": 7.323, "c": 9.966}, "sites": [["Sr", "4a", 0.0209, 0.2484, 0.2075], ["Pb", "4a", 0.0681, 0.4371, 0.592], ["Ge", "4a", 0.0247, 0.9634, 0.587], ["O", "4a", 0.0458, 0.5607, 0.0693], ["O", "4a", 0.1075, 0.7374, 0.5499], ["O", "4a", 0.2114, 0.4898, 0.8082], ["O", "4a", 0.2493, 0.9455, 0.1738]], "relaxed_in": "r²SCAN", "starting_structure": "a calculated one from the Materials Project"}, "values": {"refractive_index_at_long_wavelengths": 1.97, "electronic_permittivity": 3.89, "refractive_index_at_589_nm": 2.02, "refractive_index_at_589_nm_by_polarisation": {"along a": 2.02, "along b": 2.02, "along c": 2.03}, "birefringence_at_long_wavelengths": 0.012, "birefringence_at_589_nm": 0.016, "abbe_number": 27, "onset_of_direct_absorption_at_1_per_μm_eV": 4.84, "onset_above_band_gap_eV": 0.06, "onset_of_direct_absorption_at_10_per_μm_eV": 4.89, "direct_absorption_at_589_nm_per_μm": 0, "efficiency_of_an_ideal_solar_cell_0.5_μm_thick_by_direct_absorption_percent": 0.0}, "ground_state": {"method": "r²SCAN", "program": "dft", "energy_above_hull_meV_per_atom": 0, "magnetic_order": "none"}, "notes_on_the_results": {"notes": ["Every transition is moved up by 0.75 eV, which makes the least direct gap 4.84 eV, as in HSE06. The band gap in HSE06 is 4.78 eV, and without phonons nothing is absorbed between the two.", "The transition across r²SCAN's least direct gap, at a point near k = (0, 0.42, 0), is allowed: its Kane energy 2|p|²/m is 1.21 eV, as a mean over polarisations (0.00 along a, 0.00 along b and 3.6 along c). Another strong transition lies only 0.11 eV higher, and isn't counted.", "The polarisations' onsets lie close together: their spread, from where one reaches 1 per μm to where all do, is 0.01 eV.", "Up to 12 eV, the mean ε₂, smoothed by 0.1 eV, has peaks of 4.9 at 6.4 eV, 4.8 at 7.2 eV and 3.2 at 10.2 eV.", "Spin–orbit coupling, which is left out, narrows the least direct gap by 0.34 eV, and may move the onsets by as much."]}, "run_times": {"this_property": ["HSE06 single point with band energies (28 atoms, 18 k-points, bands at 11 k-points): 2.1 min on 16 vCPUs (AMD EPYC).", "r²SCAN single point with independent-particle optics, 2 runs (28 atoms, 54 k-points): 79 s (1 k-point for the optics, 71 empty bands) and 27 min (111 empty bands, k·p interpolation between the k-points) on 4 vCPUs (AMD EPYC).", "Together these used 2.4 vCPU-hours."]}}